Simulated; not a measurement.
{"formula": "Ba2Rh3", "space_group": "P-3m1", "property": "Bader charges", "method": {"name": "r²SCAN+rVV10, with Bader's analysis of the density", "program": "our DFT code", "known_error": "In our tests on over 100 crystals, our DFT code's and VASP's mean charges of an element differed by 0.01 e in the median, and by about 0.3 e at most, in perchlorates, where our DFT code's match a calculation with all the electrons."}, "notes": ["Sites are numbered by element in the order of the structure's list, and are given only where an element's atoms differ by 0.05 e or more.", "A Bader charge is not an oxidation state: in a salt it's usually smaller, and in an alloy it also counts how the atoms share the space.", "Our own script averages the atoms' charges, and gives any maximum of the density on a bond between two like atoms of a non-metal or metalloid to those atoms.", "The remaining notes are on the crystal's structure and ground state.", "r²SCAN+rVV10 can give a metal moments that are too large, or that the real one lacks, and can choose the wrong order."], "caution": "Some of these results are doubtful; see the notes after them.", "values": {"mean_charges_e": null}, "structure": {"cell": {"a": 4.452, "c": 9.088}, "sites": [["Ba", "2d", "1/3", "2/3", 0.2692], ["Rh", "1a", 0, 0, 0], ["Rh", "2d", "1/3", "2/3", 0.9552]], "relaxed_in": "r²SCAN+rVV10", "starting_structure": "a calculated one from the Alexandria database"}, "ground_state": {"method": "r²SCAN+rVV10", "program": "our DFT code", "energy_above_hull_meV_per_atom": 67, "magnetic_order": "ferromagnetic"}, "notes_on_the_results": {"notes": ["A run for this analysis departs from the ground state's: a moment differs by 0.25 μB. So one of the two isn't converged, or they are in different states. For that reason its figures, which follow, don't count as the crystal's values.", "Bader charges, in e, as each element's mean: Ba +0.88 and Rh −0.56.", "The density has maxima away from the nuclei, whose 0.06 electrons per formula unit belong to no atom.", "Where an element's atoms differ, their charges by site are: Rh1 −0.50 and Rh2 −0.60.", "The atoms' regions have mean volumes, in Å³, of: Ba 44.3 and Rh 21.7.", "The remaining notes are on the crystal's structure and ground state.", "The crystal lies 67 meV per atom above another structure of this formula, one from OQMD in space group Cmce."]}, "run_times": {"this_property": ["Our DFT code, r²SCAN+rVV10 single point with Bader charges (5 atoms, 726 k-points, spin-polarised): 23 s on 16 vCPUs (AMD EPYC)."]}}